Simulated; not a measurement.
{"step": "Ru(hfac)2* → Ru(hfac)* + hfac*", "abbreviations": {"hfac": "hexafluoroacetylacetonate, C5HO2F6"}, "face": "Ru(0001)", "about": "Part of a network of reactions for the thermal atomic layer deposition of Ru on itself. The slab was cut from the crystal at rev-vdW-DF2's lattice (a = 2.711, c = 4.276 Å), and is 6.4 Å thick, with its lowest 50% of atoms held. In rev-vdW-DF2's tests of this slab with Cl, CO and an adatom, a finer k-mesh than the energies' moved an energy of adsorption by up to 0.01 eV (0.5%), a wider cell (where the site was the same) by 0.01 eV (0.6%), and more held layers by 0.07 eV (3.3%), where the percentages are of those energies' mean size.", "method": "Plane-wave PAW DFT in our DFT code. rev-vdW-DF2 made the structures and vibrations, from starts that learned potentials proposed, and r²SCAN+rVV10, optB88-vdW and RPBE are single points on those structures. optB88-vdW is close kin to rev-vdW-DF2, so their agreement shows little, and RPBE has no dispersion, so it binds large fragments too weakly. A star marks what is adsorbed. Each fragment is alone in its cell on a clean face, where a film that grows is crowded and rough. Energies are electronic, with no zero-point energy unless they say so. The slab is Ru100, with its lowest 50 atoms held, in a cell of 1.59 nm² by 25 Å, with a dipole correction. Its k-mesh is 2×2 shifted for structures and 3×3 shifted for energies, which are extrapolated from a Gaussian smearing of 0.2 eV. Each energy had a search for lower electronic states. rev-vdW-DF2's also tested for a magnet, and the other methods have spin only where it found one. Wavenumbers are with the slab held still, so by the reduced mass the stretch of a bond to one of its atoms is too low, by up to about half where that atom is much the lighter. Reactants and products are each at their lowest found, and apart, from runs that aren't among those timed here. Atoms count as bonded within 1.22 times the sum of their covalent radii plus 0.1 Å, and hollows of different stacking aren't told apart.", "search": "The learned potential PET-MAD began 32 scans, and refined the lowest, which it also tried at 24 other places. Another learned potential climbed from 32 copies of the lowest tops. DFT tried 2 of the lowest paths, and a lower one may exist. Moves between sites and conformers are taken to be faster than the step. One calculator jumped between all these structures, which is the likely cause of any warning on its trajectory's energy.", "known_errors": ["Against 15 barriers of small molecules on Ru, Rh, Ir and NiAl, derived from measurements (three are those of functionals that match molecular beams, one of them RPBE), the mean absolute error was 0.41 eV (46% of the mean size) in rev-vdW-DF2, 0.50 (55%) in r²SCAN+rVV10, 0.35 (39%) in optB88-vdW and 0.16 (18%) in RPBE. On average rev-vdW-DF2 put the 7 from the gas 0.56 eV (77%) too low, the 5 splittings on the surface 0.29 eV (31%) too low and the 3 recombinations 0.28 eV (22%) too high. In rev-vdW-DF2, 29 differences between them of over 0.2 eV (0.87 on average) were 58% off, and 86% had the right sign. So rev-vdW-DF2 missed our pass mark (0.2 eV and 25%, with differences under 50% off and 85% right in sign). RPBE met it. Trends between faces are barely tested. No measured case had a halogen, a precursor or a large ligand, or was on Mo or a silicide.", "In all 26 whole reactions that were checked against tabulated enthalpies (of metal halides, carbonyls and RuO₄), all four methods put the way from the gaseous precursor to the film too far uphill, by a mean 1.6 to 1.9 eV a molecule (47% to 57% of the mean size). Their spread doesn't show this error, and how it's shared among the steps is unknown.", "A random 162 steps were searched again on PET-MAD alone, about three times as hard and from another seed. In rev-vdW-DF2 its top was over 0.1 eV lower (about 14% of a typical barrier) in 24, and that much higher in 11. Only 10 of the lower ones were converged saddles that lead to the products, and those were at most 0.5 eV lower.", "As a test of the program alone, VASP made r²SCAN+rVV10 single points on the same structures for 1099 steps of smaller fragments without spin. Its barriers differed from our DFT code's by a mean 0.004 eV (0.6% of their mean size), and by at most 0.03."], "outcome": "The top is a saddle that was converged on DFT's forces, with a negative curvature along its mode. DFT relaxations from its two sides gave the structures before and after it. Those could stop at 0.05 eV/Å, so either may be a shelf and no true minimum.", "top_above_the_reactants_eV": {"rev-vdW-DF2": 1.01, "r²SCAN+rVV10": 1.18, "optB88-vdW": 1.02, "RPBE": 0.78, "range": "0.40 eV, 40% of their mean size (0.17 eV without RPBE)"}, "reaction_energy_eV": {"rev-vdW-DF2": 0.4, "r²SCAN+rVV10": 0.41, "optB88-vdW": 0.44, "RPBE": 0.13, "range": "0.31 eV, 90% of their mean size (0.04 eV without RPBE)", "signs": "agree"}, "rates": {"about": "By transition-state theory, at kT/h over the highest in free energy of the top and the two sides, with no tunnelling, diffusion or count of equivalent paths. Where two fragments meet, a constant is per site, and is to be multiplied by both coverages. The adsorbate's atoms vibrate harmonically on a rigid slab, with imaginary modes and those under 50 cm⁻¹ raised to that, which understates the entropy of what is loosely bound.", "°C": [200, 300, 400], "forward": {"rev-vdW-DF2_zero_point_change_to_the_top_eV": -0.06, "rev-vdW-DF2_prefactor_over_the_top_at_300_°C_per_s": "5.0e+13", "log10_rate_constant_per_s": {"rev-vdW-DF2": [3.5, 5.4, 6.7], "r²SCAN+rVV10": [1.7, 3.9, 5.4], "optB88-vdW": [3.4, 5.3, 6.6], "RPBE": [6.0, 7.4, 8.4], "range": [4.3, 3.5, 3.0], "range_without_RPBE": [1.8, 1.5, 1.3]}}, "backward": {"rev-vdW-DF2_zero_point_change_to_the_top_eV": -0.03, "rev-vdW-DF2_prefactor_over_the_top_at_300_°C_per_s": "1.1e+13", "log10_rate_constant_per_s": {"rev-vdW-DF2": [6.9, 8.0, 8.7], "r²SCAN+rVV10": [5.2, 6.6, 7.6], "optB88-vdW": [7.2, 8.2, 9.0], "RPBE": [6.5, 7.6, 8.5], "range": [2.0, 1.6, 1.4], "range_without_RPBE": [2.0, 1.6, 1.4]}}}, "in_rev-vdW-DF2": {"apart": {"Ru(hfac)2*": "Ru to 3 Ru; O to 1 Ru (×4); C to 1 Ru (×6)", "Ru(hfac)*": "Ru to 3 Ru; C to 1 Ru (×3); O to 1 Ru", "hfac*": "O to 2 Ru (×2); C to 1 Ru (×2); C to 2 Ru"}, "along_the_path": {"before": {"eV_against_the_top_on_the_structures_mesh": -0.95, "parting_Ru1–O2_Å": 2.12, "bonded": "Ru to 3 Ru; O to 1 Ru (×4); C to 1 Ru (×5); C to 2 Ru"}, "top": {"eV_against_the_top_on_the_structures_mesh": 0.0, "parting_Ru1–O2_Å": 2.52, "bonded": "Ru to 3 Ru; O to 2 Ru (×2); C to 1 Ru (×5); C to 2 Ru; O to 1 Ru"}, "after": {"eV_against_the_top_on_the_structures_mesh": -0.11, "parting_Ru1–O2_Å": 2.86, "bonded": "Ru to 4 Ru; O to 2 Ru (×2); C to 1 Ru (×5); C to 2 Ru; O to 1 Ru"}}, "at_the_top": {"bonds_to_the_slab_Å": {"Ru1–Ru(s)": [2.32, 2.52, 2.72], "O2–Ru(s)": [2.19, 2.2], "C3–Ru(s)": [2.14], "C4–Ru(s)": [2.47, 2.51], "C6–Ru(s)": [2.12], "O7–Ru(s)": [2.18, 2.21], "C17–Ru(s)": [2.48], "C18–Ru(s)": [2.21], "C20–Ru(s)": [2.17], "O21–Ru(s)": [2.06]}, "own_bonds_Å": {"O2–C3": 1.41, "C3–C4": 1.45, "C4–C6": 1.46, "C6–O7": 1.4, "C6–C8": 1.53, "C8–F9": 1.35, "C8–F10": 1.35, "C8–F11": 1.37, "C3–C12": 1.53, "C12–F13": 1.35, "C12–F14": 1.36, "C12–F15": 1.36, "Ru1–O16": 2.0, "O16–C17": 1.31, "C17–C18": 1.44, "C18–C20": 1.49, "Ru1–O21": 2.08, "C20–O21": 1.42, "C20–C22": 1.53, "C22–F23": 1.36, "C22–F24": 1.36, "C22–F25": 1.35, "C17–C26": 1.53, "C26–F27": 1.35, "C26–F28": 1.34, "C26–F29": 1.37}, "bader_charge_e": -2.03, "bader_charges_e": {"Ru1": 0.74, "O2": -0.98, "C3": 0.38, "C4": -0.12, "C6": 0.41, "O7": -0.97, "C8": 1.73, "F9": -0.64, "F10": -0.61, "F11": -0.64, "C12": 1.74, "F13": -0.63, "F14": -0.64, "F15": -0.61, "O16": -1.02, "C17": 0.66, "C18": -0.13, "C20": 0.36, "O21": -0.93, "C22": 1.74, "F23": -0.61, "F24": -0.64, "F25": -0.64, "C26": 1.74, "F27": -0.61, "F28": -0.63, "F29": -0.64}, "work_function_eV": {"clean": 5.29, "with_it": 5.55}, "d_band_centre_of_the_bonded_atoms_when_clean_eV": -1.46, "largest_move_of_a_slab_atom_Å": 0.18, "wavenumbers_cm-1": "39i 43 44 49 53 57 58 59 60 61 68 79 86 95 125 129 138 166 172 185 194 202 225 227 232 259 274 283 321 336 342 347 350 365 375 404 429 438 446 461 488 490 504 505 513 545 551 554 574 597 604 618 643 676 680 725 732 749 759 768 792 869 871 936 943 969 1004 1039 1047 1055 1062 1080 1084 1087 1097 1115 1144 1159 1164 1202 1210 1215 1308 1339 1380 2913 3082", "structure_Å": "Ru1 0.00 0.00 1.89; O2 -2.51 -0.02 1.76; C3 -3.67 -0.78 2.04; C4 -3.60 -2.23 2.13; H5 -4.44 -2.69 2.65; C6 -2.42 -3.09 2.01; O7 -1.18 -2.51 1.77; C8 -2.34 -4.20 3.05; F9 -3.54 -4.79 3.26; F10 -1.91 -3.71 4.24; F11 -1.46 -5.18 2.70; C12 -4.52 -0.12 3.12; F13 -5.66 -0.80 3.36; F14 -4.87 1.16 2.80; F15 -3.83 -0.05 4.28; O16 1.05 1.24 3.06; C17 2.24 1.54 2.62; C18 3.21 0.60 2.10; H19 4.26 0.89 2.31; C20 3.00 -0.87 2.06; O21 1.63 -1.28 2.00; C22 3.65 -1.63 3.21; F23 3.09 -1.29 4.40; F24 4.97 -1.33 3.30; F25 3.53 -2.97 3.09; C26 2.74 2.85 3.25; F27 3.02 2.65 4.55; F28 1.82 3.83 3.17; F29 3.89 3.31 2.67; Ru(s) -1.68 -1.16 0.09; Ru(s) 1.13 -1.23 0.00; Ru(s) -0.33 1.35 0.03; Ru(s) -3.03 1.21 0.02; Ru(s) -4.45 -1.15 0.08; Ru(s) -3.09 -3.53 0.04; Ru(s) -0.34 -3.49 0.02; Ru(s) 2.40 1.29 0.16; Ru(s) 3.74 -1.17 0.04"}}, "run_times": ["a search for a fragment's poses with the learned potential PET-MAD (129 atoms): 2,296 s on 16 vCPUs (Intel Xeon).", "a search for a step's saddles with the learned potential PET-MAD (129 atoms): 2,669 s on 16 vCPUs (Intel Xeon).", "rev-vdW-DF2 search for a saddle and its ends in our DFT code, with the learned potential PET-MAD choosing the steps (129 atoms): 1,951 s on 16 vCPUs (AMD EPYC).", "rev-vdW-DF2 relaxation of a slab in our DFT code (100 atoms): 82 s on 16 vCPUs (AMD EPYC).", "rev-vdW-DF2 single point on a slab in our DFT code, with a search for lower electronic states, 3 runs (100 to 129 atoms): 47 to 1,263 s each on 16 vCPUs (AMD EPYC).", "r²SCAN+rVV10 single point on a slab in our DFT code, with a search for lower electronic states, 2 runs (100 to 129 atoms): 266 to 397 s each on 16 vCPUs (AMD EPYC).", "optB88-vdW single point on a slab in our DFT code, with a search for lower electronic states, 2 runs (100 to 129 atoms): 78 to 558 s each on 16 vCPUs (AMD EPYC, Intel Xeon).", "RPBE single point on a slab in our DFT code, with a search for lower electronic states, 2 runs (100 to 129 atoms): 54 to 210 s each on 16 vCPUs (AMD EPYC, Intel Xeon).", "searches for saddles and their ends with a learned potential, and not DFT (129 atoms): 36 s on one shared H100.", "rev-vdW-DF2 force constants of an adsorbate by finite differences in our DFT code, 5 runs (129 atoms): 1,448 to 4,050 s each on 16 vCPUs (AMD EPYC, Intel Xeon)."]}